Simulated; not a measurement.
{"material": "amorphous SiO₂/largely crystalline HfO₂ with an oxide layer of 75% P and 25% Nb", "family": "dipole layers between amorphous silica and largely crystalline hafnia", "design": {"dopant": "Nb", "codopant": "P", "share": 75}, "added_cations_1e14_per_cm2": {"Nb": 1.81, "P": 5.44}, "method": "Learned potentials made this structure. NEP89 quenched the two films, and PET-MAD relaxed them, and then, with every mass set to 25 u, melted the middle of the stack at 5000 K, held it at 3200 K for 4.5 ps, cooled it to 1400 K in 9 ps and then to 100 K, and relaxed it. r²SCAN at 500 eV (PAW, Γ point, dipole correction) then relaxed it for up to 12 steps, towards 0.12 eV/Å. Atoms tagged 0 stayed where the potentials put them, and those tagged 2 moved as one body. The undoped stacks' and crystalline oxides' values were calculated beforehand in the DFT code, with the same PAW files. A threshold shift is the vacuum step of a blank, which is the same stack with a layer of HfO₂, less this stack's. Each film's order is measured by the strongest Bragg peak of its outermost 12 cations, which is 1 in a perfect crystal. With only that many atoms, even a glass has a sizeable peak by chance. They are mostly atoms that are held during the melt, so either film can be less ordered nearer the layer. A cell counts only if a chain of bonds to oxygen joins the silica to the hafnia. By our own rule, a bond is within 1.25 times the sum of two covalent radii, or 3.1 Å for Ag, Cd, Hg, Tl, Pb, Bi and Po. This test wasn't applied to the blank's cells, or to those of the check against measurements. In trials with P alone, no chain of bonds joined the silica to the hafnia in 3 of 16 cells. The shift of such a cell is that of two separate faces with the oxide between them, and not of a bonded gate stack.", "check_against_measurements": "This method missed its check: for six elements, differences between mean shifts were 0.32 V off, where 0.25 was allowed and predicting no change gives 0.44. That supports a large change's direction, and not its size. The other quantities are unchecked. No measured shift was compared for Nb. No measured shift was compared for P.", "limits": "There is no silicon channel, gate metal or fixed charge, and the layer was put at the interface by hand. The potentials have no explicit long-range electrostatics. PET-MAD's energies favour large dipoles more than r²SCAN's do, so it probably exaggerates differences between layers. The slab's free faces can set its gap. The melt's height is fixed by an assumed volume for each oxide, which the added thickness mostly repeats.", "zero_of_the_shifts": "The blank only adds HfO₂ to HfO₂, which should shift nothing, yet its vacuum step lies 0.26 ± 0.05 V from that of the stack with no layer, for an unknown cause. So the zero of these shifts is unsure by about that much, and those from the blank were mostly more negative than the measured ones.", "threshold_shift_of_all_cells_V": {"mean": -0.595, "standard_error": 0.086, "cells": 114, "mean_from_the_stack_with_no_layer": -0.318}, "r2SCAN": {"vacuum_step_hafnia_less_silica_eV": -1.071, "slab_gap_eV": 3.754, "highest_filled_state_shares": {"O": 0.95, "Si": 0.0, "Hf": 0.04, "P": 0.0, "Nb": 0.0}, "lowest_empty_state_shares": {"O": 0.31, "Si": 0.02, "Hf": 0.0, "P": 0.01, "Nb": 0.66}, "threshold_shift_V": -0.218, "largest_force_left_eV_per_angstrom": 0.112, "dopants": {"Nb": {"effective_coordination_number": 4.32, "oxygen_bond_angstrom": 1.89, "share_of_its_oxygens_on_Si": 0.2, "share_of_its_oxygens_on_Hf": 0.4}, "P": {"effective_coordination_number": 3.87, "oxygen_bond_angstrom": 1.537, "share_of_its_oxygens_on_Si": 0.05, "share_of_its_oxygens_on_Hf": 0.68}}, "strongest_Bragg_peak_of_the_outermost": {"Hf": 1.0, "Si": 0.54}, "fewest_bonds_to_cut_to_part_the_films": 4, "Si_O_Si_bridges": 46, "oxygens_on_one_Si": 4, "O_O_bonds": 0}, "structure_from_the_learned_potentials": {"cell_angstrom": [10.5, 10.5, 30.0], "elements": "O O O Si O Si Si Si Si O O O Si O O Si O O Si O Si O O Si O Si O Si O Si O O O O O Si O O Si O Si O O O O O O Si O O O O O O O Si O Si Si Si Si O Si O O O O O Si O O O O Hf O Hf Hf O O O O O O O O O Hf Hf O O O Hf O Hf O O O O Hf O Hf O O O Hf O Hf Hf O O O O Hf Hf Hf O Hf Hf O Hf O O O Hf Hf Hf O O O Hf O Hf O O O O O O O O Hf O O O O O P O O O O P Nb O O O Nb O O O O O P P O P O O O P O O", "tags": "1010011110010111110000110000100011111101010100100001000111101011010101002212212212222111212111222221221121112122122111121111221212211121211112221111111111111111111111111111", "positions_angstrom": [[4.114, 3.413, 9.993], [8.64, 5.703, 7.455], [2.158, 9.791, 9.09], [5.654, 4.928, 6.646], [6.681, 10.021, 8.755], [5.346, 0.32, 8.466], [2.88, 5.652, 11.945], [5.117, 4.208, 11.086], [1.465, 4.759, 9.18], [6.353, 4.644, 8.092], [8.553, 8.902, 7.337], [0.76, 2.846, 12.156], [1.719, 0.686, 8.436], [9.936, 1.706, 14.691], [7.82, 6.988, 11.76], [9.592, 10.44, 11.08], [4.415, 9.675, 7.775], [9.464, 1.558, 10.836], [2.967, 1.622, 5.867], [2.766, 3.223, 5.556], [8.082, 9.222, 8.834], [2.188, 3.916, 7.925], [7.548, 7.693, 9.402], [0.303, 2.488, 10.634], [8.873, 7.211, 5.308], [7.969, 4.474, 8.302], [9.904, 9.843, 5.296], [2.728, 4.519, 6.51], [2.327, 5.374, 10.431], [0.227, 0.651, 5.837], [0.451, 7.987, 6.678], [4.494, 1.259, 5.374], [5.643, 2.702, 11.611], [9.374, 9.776, 9.611], [8.227, 5.009, 9.82], [3.372, 8.803, 8.666], [1.346, 1.632, 9.694], [5.774, 8.699, 12.018], [8.563, 2.838, 5.914], [0.658, 10.285, 11.628], [8.208, 5.837, 5.885], [4.692, 0.76, 9.88], [2.876, 1.287, 7.461], [3.068, 1.509, 11.76], [8.455, 3.114, 7.528], [5.592, 3.574, 5.78], [4.111, 4.66, 12.272], [9.53, 8.482, 6.124], [0.432, 0.506, 7.453], [6.58, 5.996, 5.837], [1.726, 0.815, 5.175], [3.51, 7.109, 12.179], [4.114, 5.325, 6.771], [0.811, 6.047, 8.464], [7.326, 1.817, 5.499], [7.374, 8.448, 12.349], [3.196, 9.569, 12.257], [2.121, 0.259, 12.254], [4.201, 8.449, 11.626], [1.43, 6.865, 7.212], [4.333, 2.002, 10.834], [1.761, 5.754, 6.061], [7.384, 6.34, 10.339], [0.244, 3.871, 9.796], [8.563, 4.352, 5.229], [5.937, 5.545, 10.639], [5.712, 1.647, 7.613], [4.125, 8.346, 10.012], [5.797, 2.002, 6.042], [8.158, 0.24, 15.68], [2.737, 7.598, 7.842], [9.898, 2.016, 5.533], [8.238, 3.085, 23.012], [9.712, 10.084, 24.396], [0.624, 2.825, 19.826], [9.714, 3.084, 24.396], [1.875, 8.334, 23.293], [3.17, 5.398, 16.548], [0.508, 4.832, 24.764], [2.988, 6.584, 23.008], [6.636, 1.569, 18.019], [5.709, 6.586, 22.814], [8.567, 1.335, 24.825], [3.316, 4.834, 24.822], [8.236, 6.587, 23.012], [2.238, 3.754, 18.121], [5.903, 3.24, 20.704], [0.802, 6.596, 20.554], [0.507, 8.334, 24.767], [0.825, 10.279, 19.66], [5.708, 10.084, 22.815], [2.791, 9.963, 20.554], [1.702, 4.835, 21.216], [7.988, 6.635, 20.411], [0.462, 3.083, 22.808], [5.756, 1.333, 24.771], [2.99, 3.084, 23.008], [8.568, 8.336, 24.825], [4.462, 3.083, 24.398], [2.598, 0.828, 17.855], [7.125, 1.335, 23.3], [3.315, 1.335, 24.822], [8.575, 6.87, 18.474], [6.033, 6.465, 19.81], [7.127, 4.835, 23.298], [9.636, 5.346, 20.617], [4.463, 6.519, 20.864], [5.931, 9.899, 20.616], [0.459, 10.083, 22.809], [4.503, 2.793, 19.303], [0.46, 6.584, 22.81], [8.568, 4.836, 24.824], [2.894, 7.113, 17.655], [7.123, 8.335, 23.302], [1.877, 4.832, 23.293], [6.534, 1.331, 21.159], [2.56, 3.273, 20.141], [9.704, 10.078, 20.738], [7.22, 4.708, 21.217], [4.459, 10.083, 24.399], [8.564, 0.379, 19.139], [9.924, 8.94, 17.697], [2.462, 1.423, 21.167], [4.527, 1.381, 17.811], [1.876, 1.334, 23.292], [9.712, 6.584, 24.396], [4.382, 8.628, 21.06], [5.757, 4.833, 24.769], [4.306, 4.482, 21.073], [4.46, 6.582, 24.399], [5.711, 3.083, 22.814], [8.602, 8.75, 15.474], [3.978, 2.928, 16.532], [7.258, 8.441, 21.227], [3.314, 8.334, 24.82], [1.777, 8.28, 21.265], [0.507, 1.335, 24.764], [4.426, 0.266, 19.617], [2.884, 6.425, 19.563], [6.957, 8.444, 16.524], [9.693, 3.237, 20.941], [2.987, 10.084, 23.009], [8.236, 10.085, 23.012], [5.755, 8.334, 24.774], [1.762, 3.601, 15.572], [6.335, 9.11, 18.785], [8.069, 1.669, 18.483], [9.59, 7.075, 16.217], [8.989, 1.986, 17.193], [0.592, 6.784, 18.358], [10.187, 9.647, 14.341], [0.407, 0.409, 14.732], [1.432, 9.875, 17.738], [8.372, 9.712, 11.899], [0.824, 0.446, 16.164], [1.882, 8.474, 16.554], [0.829, 3.887, 13.819], [9.688, 7.981, 20.656], [8.159, 2.883, 19.439], [9.362, 1.338, 21.487], [4.766, 7.709, 17.354], [1.72, 5.372, 13.037], [2.803, 3.907, 16.71], [9.797, 7.378, 17.708], [9.822, 4.562, 14.138], [8.52, 1.712, 15.643], [7.609, 8.3, 13.914], [7.63, 2.727, 15.127], [5.091, 10.135, 16.854], [5.778, 8.869, 17.387], [2.71, 8.891, 18.796], [1.619, 0.705, 13.803]]}, "structure_after_r2SCAN": {"cell_angstrom": [10.5, 10.5, 30.0], "elements": "O O O Si O Si Si Si Si O O O Si O O Si O O Si O Si O O Si O Si O Si O Si O O O O O Si O O Si O Si O O O O O O Si O O O O O O O Si O Si Si Si Si O Si O O O O O Si O O O O Hf O Hf Hf O O O O O O O O O Hf Hf O O O Hf O Hf O O O O Hf O Hf O O O Hf O Hf Hf O O O O Hf Hf Hf O Hf Hf O Hf O O O Hf Hf Hf O O O Hf O Hf O O O O O O O O Hf O O O O O P O O O O P Nb O O O Nb O O O O O P P O P O O O P O O", "tags": "1010011110010111110000110000100011111101010100100001000111101011010101002212212212222111212111222221221121112122122111121111221212211121211112221111111111111111111111111111", "positions_angstrom": [[4.144, 3.429, 9.965], [8.64, 5.703, 7.455], [2.18, 9.796, 9.094], [5.654, 4.928, 6.646], [6.681, 10.021, 8.755], [5.35, 0.315, 8.455], [2.882, 5.647, 11.949], [5.134, 4.22, 11.073], [1.459, 4.755, 9.18], [6.353, 4.644, 8.092], [8.553, 8.902, 7.337], [0.783, 2.835, 12.143], [1.719, 0.686, 8.436], [10.086, 1.643, 14.695], [7.881, 6.993, 11.73], [9.605, 10.446, 11.078], [4.418, 9.674, 7.762], [9.465, 1.56, 10.823], [2.967, 1.622, 5.867], [2.766, 3.223, 5.556], [8.082, 9.222, 8.834], [2.188, 3.916, 7.925], [7.539, 7.691, 9.382], [0.305, 2.489, 10.631], [8.873, 7.211, 5.308], [7.969, 4.474, 8.302], [9.904, 9.843, 5.296], [2.728, 4.519, 6.51], [2.307, 5.358, 10.446], [0.227, 0.651, 5.837], [0.451, 7.987, 6.678], [4.494, 1.259, 5.374], [5.674, 2.719, 11.582], [9.376, 9.767, 9.614], [8.238, 5.009, 9.814], [3.387, 8.798, 8.664], [1.344, 1.631, 9.687], [5.812, 8.662, 12.038], [8.563, 2.838, 5.914], [0.681, 10.305, 11.613], [8.208, 5.837, 5.885], [4.711, 0.764, 9.867], [2.876, 1.287, 7.461], [3.099, 1.527, 11.714], [8.455, 3.114, 7.528], [5.592, 3.574, 5.78], [4.12, 4.658, 12.254], [9.53, 8.482, 6.124], [0.432, 0.506, 7.453], [6.58, 5.996, 5.837], [1.726, 0.815, 5.175], [3.522, 7.104, 12.157], [4.114, 5.325, 6.771], [0.811, 6.047, 8.464], [7.326, 1.817, 5.499], [7.425, 8.434, 12.355], [3.24, 9.574, 12.194], [2.169, 0.266, 12.199], [4.241, 8.431, 11.61], [1.43, 6.865, 7.212], [4.369, 2.019, 10.804], [1.761, 5.754, 6.061], [7.402, 6.345, 10.329], [0.231, 3.863, 9.78], [8.563, 4.352, 5.229], [5.956, 5.557, 10.64], [5.712, 1.647, 7.613], [4.169, 8.332, 9.992], [5.797, 2.002, 6.042], [8.332, 0.148, 15.669], [2.737, 7.598, 7.842], [9.898, 2.016, 5.533], [8.538, 3.053, 22.968], [10.012, 10.052, 24.353], [0.878, 2.785, 19.8], [10.014, 3.052, 24.353], [2.175, 8.302, 23.25], [3.346, 5.341, 16.472], [0.808, 4.8, 24.721], [3.288, 6.552, 22.965], [6.854, 1.527, 18.018], [6.009, 6.554, 22.772], [8.867, 1.303, 24.782], [3.616, 4.802, 24.78], [8.536, 6.555, 22.969], [2.446, 3.726, 18.081], [6.165, 3.216, 20.661], [1.091, 6.558, 20.507], [0.807, 8.303, 24.724], [1.034, 10.197, 19.637], [6.008, 10.052, 22.772], [3.048, 9.926, 20.493], [1.989, 4.805, 21.176], [8.28, 6.595, 20.389], [0.761, 3.051, 22.765], [6.056, 1.302, 24.728], [3.29, 3.052, 22.965], [8.867, 8.304, 24.782], [4.762, 3.051, 24.355], [2.81, 0.78, 17.886], [7.425, 1.303, 23.257], [3.614, 1.303, 24.778], [8.833, 6.815, 18.447], [6.31, 6.439, 19.824], [7.426, 4.803, 23.255], [9.922, 5.307, 20.575], [4.718, 6.495, 20.838], [6.203, 9.867, 20.572], [0.759, 10.051, 22.766], [4.726, 2.735, 19.278], [0.759, 6.553, 22.766], [8.868, 4.805, 24.781], [3.102, 7.054, 17.589], [7.423, 8.304, 23.258], [2.177, 4.8, 23.25], [6.794, 1.31, 21.111], [2.81, 3.238, 20.091], [9.922, 10.023, 20.739], [7.523, 4.646, 21.175], [4.759, 10.052, 24.356], [8.766, 0.312, 19.14], [10.134, 8.88, 17.621], [2.721, 1.382, 21.12], [4.747, 1.33, 17.78], [2.176, 1.303, 23.249], [10.012, 6.553, 24.353], [4.664, 8.604, 21.018], [6.056, 4.802, 24.726], [4.59, 4.456, 21.039], [4.759, 6.551, 24.356], [6.011, 3.051, 22.771], [8.785, 8.663, 15.444], [4.15, 2.866, 16.484], [7.59, 8.458, 21.175], [3.614, 8.302, 24.778], [2.085, 8.222, 21.224], [0.807, 1.303, 24.721], [4.689, 0.216, 19.573], [3.16, 6.368, 19.492], [7.161, 8.351, 16.498], [9.952, 3.201, 20.911], [3.287, 10.052, 22.966], [8.536, 10.053, 22.969], [6.055, 8.302, 24.731], [1.914, 3.544, 15.544], [6.568, 9.029, 18.752], [8.291, 1.605, 18.473], [9.808, 6.987, 16.168], [9.201, 1.887, 17.173], [0.84, 6.743, 18.292], [10.381, 9.585, 14.349], [0.573, 0.363, 14.732], [1.65, 9.821, 17.714], [8.389, 9.723, 11.903], [1.055, 0.423, 16.142], [2.113, 8.448, 16.502], [0.906, 3.842, 13.83], [9.985, 7.916, 20.631], [8.434, 2.83, 19.398], [9.633, 1.301, 21.468], [4.976, 7.639, 17.332], [1.747, 5.362, 13.067], [2.98, 3.853, 16.656], [10.033, 7.316, 17.65], [9.9, 4.489, 14.204], [8.679, 1.621, 15.648], [7.747, 8.256, 13.9], [7.762, 2.623, 15.155], [5.313, 10.069, 16.835], [5.991, 8.795, 17.366], [2.921, 8.822, 18.758], [1.737, 0.704, 13.764]]}, "notes_on_the_results": {"note": "This is one small cell. Its step scatters from cell to cell by 0.6 to 1.2 V, depending on the layer, so only the mean of many is a prediction. A state's shares are as the DFT code divides it among the atoms, and another division would give other shares. In 30 of the 114 cells in the mean, cutting 3 bonds or fewer would part the two films. The other 84 have a mean shift of −0.62 ± 0.10 V."}, "run_times": ["melt and quench of 2 cells with the learned potential PET-MAD, 64 runs (172 atoms): 2,128 to 6,033 s each on 4 vCPUs (AMD EPYC, Intel Xeon).", "r²SCAN relaxation, 127 runs (172 atoms): 105 to 955 s each on 16 vCPUs (AMD EPYC, Intel Xeon).", "HSE06 single point, 3 runs (172 atoms): 422 to 523 s each on 16 vCPUs (AMD EPYC, Intel Xeon)."]}